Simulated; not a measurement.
{"formula": "AgGeBO4", "space_group": "I-4", "property": "Seebeck coefficient against doping and temperature", "of": {"carriers": "holes"}, "method": {"name": "Boltzmann equation at a constant relaxation time, on HSE06's bands with spin–orbit coupling, as our own script fitted them to its levels and r²SCAN's", "program": "The DFT code and BoltzTraP2 26.3.1", "known_error": "In our only tests with gaps over 1 eV in r²SCAN, on three oxides and TiCoSb, whose gaps reach 2.2 eV, it fell short of all 14 measured coefficients, typically by a third."}, "notes": ["BoltzTraP2 interpolated the bands from 200 k-points that symmetry leaves distinct, and misses further points near the edges by about 1 meV.", "Each mass is that of one parabolic band with as many holes and the same conductivity or Seebeck coefficient.", "The values without an axis are for grains of all orientations side by side.", "While one sign of carrier conducts, the coefficient depends on how the relaxation time changes with energy, and not on its length. The second set of values has scattering in proportion to the density of states, which in doped crystals missed measurements by more, nearly always falling short, and sometimes had the wrong sign.", "Doping only moves the Fermi level in the static crystal's bands, which is crude at 10²¹ per cm³. Phonon drag and polarons are left out, and whether the crystal can be so doped or so heated isn't calculated.", "The remaining notes are on the crystal's structure and ground state.", "r²SCAN puts Cu's and Ag's filled d levels too high, so such a compound's gap is typically 0.8 to 1.5 eV too narrow, and can close."], "caution": "Some of these results are doubtful; see the notes after them.", "values": {"net_doping_per_cm3": [1e+18, 1e+19, 1e+20, 1e+21], "seebeck_coefficient_microvolt_per_K": {"300 K": [760, 562, 365, 180], "600 K": [828, 629, 431, 233], "900 K": [850, 651, 453, 253]}, "seebeck_coefficient_with_scattering_by_density_of_states_microvolt_per_K": {"300 K": [683, 485, 290, 122], "600 K": [784, 586, 388, 198], "900 K": [830, 632, 433, 238]}, "seebeck_coefficient_by_axis_microvolt_per_K": {"a": {"300 K": [756, 558, 362, 177], "600 K": [824, 626, 427, 230], "900 K": [846, 647, 449, 249]}, "c": {"300 K": [781, 583, 386, 195], "600 K": [846, 648, 449, 251], "900 K": [868, 669, 471, 271]}}, "conductivity_over_relaxation_time_1e18_per_ohm_m_s": {"300 K": [0.0086, 0.086, 0.86, 8.1], "600 K": [0.0065, 0.065, 0.65, 6.2], "900 K": [0.0051, 0.051, 0.51, 4.8]}, "conductivity_over_relaxation_time_by_axis_1e18_per_ohm_m_s": {"a": {"300 K": [0.011, 0.11, 1.1, 10], "600 K": [0.0082, 0.082, 0.82, 7.8], "900 K": [0.0063, 0.063, 0.62, 6.0]}, "c": {"300 K": [0.0036, 0.036, 0.36, 3.7], "600 K": [0.0032, 0.032, 0.32, 3.1], "900 K": [0.0027, 0.027, 0.27, 2.6]}}, "fermi_level_below_the_valence_band_top_eV": {"300 K": [-0.16, -0.1, -0.04, 0.03], "600 K": [-0.39, -0.27, -0.15, -0.02], "900 K": [-0.63, -0.45, -0.27, -0.09]}, "conductivity_mass_in_electron_masses": {"300 K": [3.3, 3.3, 3.3, 3.5], "600 K": [4.3, 4.3, 4.3, 4.5], "900 K": [5.5, 5.6, 5.6, 5.8]}, "seebeck_mass_in_electron_masses": {"300 K": [7.9, 7.9, 7.9, 8.0], "600 K": [6.6, 6.6, 6.6, 6.4], "900 K": [5.3, 5.3, 5.2, 5.0]}, "highest_power_factor_over_relaxation_time_1e10_W_per_m_K2_s": {"300 K": 26, "600 K": 34, "900 K": 31}, "doping_at_that_power_factor_per_cm3": {"300 K": 1e+21, "600 K": 1e+21, "900 K": 1e+21}, "seebeck_coefficient_at_that_power_factor_microvolt_per_K": {"300 K": 180, "600 K": 233, "900 K": 253}, "gap_of_these_bands_eV": 3.55}, "structure": {"cell": {"a": 4.872, "c": 7.034}, "sites": [["Ag", "2a", 0, 0, 0], ["Ge", "2b", 0, 0, 0.5], ["B", "2c", 0, 0.5, 0.25], ["O", "8g", 0.1214, 0.2767, 0.3646]], "relaxed_in": "r²SCAN", "starting_structure": "a calculated one from the Open Quantum Materials Database"}, "ground_state": {"method": "r²SCAN", "program": "dft", "energy_above_hull_meV_per_atom": 47, "magnetic_order": "none"}, "notes_on_the_results": {"notes": ["The bands are r²SCAN's, corrected by a fit to HSE06's own levels at 62 k-points. Near the edges the fit misses a point that is left out of it by about 1 meV, on average.", "The bands have a gap of 3.55 eV, against a gap of 2.20 eV in r²SCAN with spin–orbit coupling.", "Within 0.3 eV of their top, the valence bands have maxima at a point near k = (0.15, 0.64, 0.01) (4 valleys, in one spin–orbit branch) and at the zone-boundary point k = (0.5, 0, 0.5) (4 valleys, in one spin–orbit branch, 0.04 eV lower). Here k is in the reciprocal axes of the conventional cell. Valleys with a barrier of under 15 meV between them count as one. Where the coupling parts the spins, a valley that is named for a point may lie beside it.", "The highest power factor is sought among the dopings of 10¹⁷ to 10²¹ per cm³ that give the coefficient the carriers' own sign, and leave the Fermi level within 0.5 eV of the gap. At 300, 600 and 900 K it is still rising at one of those limits."]}, "run_times": {"this_property": ["r²SCAN+SOC single point with band energies, 2 runs (7 atoms, 5×5×5 k-mesh): 10 s (bands at 67 k-points) and 18 s (bands at 143 k-points) on 16 vCPUs (Intel Xeon).", "r²SCAN+SOC single point with band energies, 3 runs (7 atoms, 5×5×5 k-mesh): from 15 s (bands at 14 k-points) to 24 s (bands at 21 k-points) on 4 vCPUs (Intel Xeon), summing to 60 s.", "Gaussian-process model of a hybrid's correction to the bands, 3 runs: 2 s each on 4 vCPUs (AMD EPYC), summing to 6 s.", "HSE06+SOC single point with band energies, 2 runs (7 atoms, 4×4×4 k-mesh, light settings): 53 s (bands at 20 k-points) and 62 s (bands at 28 k-points) on 16 vCPUs (Intel Xeon).", "BoltzTraP2, band interpolation and Boltzmann transport (7 atoms, 10 bands, 200 irreducible k-points): 12 s on 4 vCPUs (AMD EPYC).", "BoltzTraP2, band interpolation and search for valleys (7 atoms, 10 bands, 200 irreducible k-points): 5 s on 4 vCPUs (AMD EPYC).", "Together these used 44 vCPU-minutes."]}}